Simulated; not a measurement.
{"formula": "Rb3HoSc2Te6", "space_group": "C2/m", "property": "band gap", "method": {"name": "HSE06, without phonons or spin–orbit coupling", "program": "our DFT code", "known_error": "In our tests on six semiconductors with 4f electrons in the core, HSE06's gap was narrower than the measured one, mostly an edge of absorption, by 0.35 eV on average and by up to 0.6."}, "notes": ["Spin–orbit coupling, which is left out, may narrow this gap.", "In our tests on 257 tellurides, it took 0.2 eV off the gap in the median, and up to 0.6.", "Real 4f levels can lie within the gap, and absorb light below it.", "The gap with spin–orbit coupling isn't calculated, since our PAW files with 4f electrons in the core are only scalar-relativistic.", "Coordinates of k are in the reciprocal axes of the conventional cell.", "The remaining notes are on the crystal's structure and ground state.", "Ho is calculated as trivalent, with its 4f electrons held in the core, so their moment and levels are left out. Its PAW file is pslibrary's, regenerated with an added f projector that was set by agreement with VASP."], "structure": {"cell": {"a": 7.545, "b": 13.066, "c": 8.773, "beta": 106.67}, "sites": [["Rb", "2a", 0, 0, 0], ["Rb", "4g", 0, 0.3368, 0], ["Ho", "2d", 0, 0.5, 0.5], ["Sc", "4h", 0, 0.1671, 0.5], ["Te", "4i", 0.2213, 0, 0.6935], ["Te", "8j", 0.2366, 0.3284, 0.695]], "relaxed_in": "r²SCAN+rVV10", "starting_structure": "a calculated one from the Alexandria database"}, "values": {"band_gap_eV": 1.7, "gap_type": "indirect", "valence_top_at": "Γ", "conduction_bottom_at": "zone-boundary point k = (0, 1, 0)", "least_direct_gap_eV": 2.41, "least_direct_gap_at": "Γ", "band_gap_with_spin_orbit_eV": null}, "ground_state": {"method": "r²SCAN+rVV10", "program": "our DFT code", "energy_above_hull_meV_per_atom": 4, "band_gap_eV": 1.25, "magnetic_order_without_4f_moments": "none"}, "run_times": {"this_property": ["Our DFT code, HSE06 single point with band energies (12 atoms, 36 k-points, bands at 5 k-points): 93 s on 32 vCPUs (AMD EPYC)."]}}